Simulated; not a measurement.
{"formula": "NaCuCl4", "space_group": "P2_1/c", "property": "band gap", "method": {"name": "HSE06, without phonons or spin–orbit coupling, but for the values that name the coupling", "program": "dft", "known_error": "In our one test on a compound with trivalent Cu, Ag or Au, the mixed-valent AgO, HSE06's gap was a few tenths of an eV narrower than the measured one, though it often overstates other metals' gaps between d levels."}, "notes": ["If this gap lies between the filled and the empty d levels of Cu, HSE06 may overstate it, since in pyrite it sets such levels over 1 eV farther apart than GW does (Zhang and Jiang, 2021, Front. Chem. 9, 747972).", "HSE06's band edges were sought on its k-mesh, at points where the ground state's bands lie at or near their edges, and where its own levels pointed to a narrower gap. So a place that symmetry doesn't fix is usually taken from those bands, and is only rough.", "Coordinates of k are in the reciprocal axes of the conventional cell."], "structure": {"cell": {"a": 6.762, "b": 6.066, "c": 7.484, "beta": 117.21}, "sites": [["Na", "2a", 0, 0, 0], ["Cu", "2d", 0.5, 0, 0.5], ["Cl", "4e", 0.1685, 0.1384, 0.3899], ["Cl", "4e", 0.365, 0.7653, 0.7807]], "relaxed_in": "r²SCAN+rVV10", "starting_structure": "a calculated one from the Alexandria database"}, "values": {"band_gap_eV": 1.78, "gap_type": "indirect", "valence_top_at": "Γ", "conduction_bottom_at": "near k = (0.35, 0, 0.3)", "least_direct_gap_eV": 1.85, "least_direct_gap_at": "near k = (0.27, 0.02, 0.28)", "band_gap_with_spin_orbit_eV": 1.77}, "ground_state": {"method": "r²SCAN+rVV10", "program": "dft", "energy_above_hull_meV_per_atom": 52, "band_gap_eV": 0.83, "magnetic_order": "none"}, "notes_on_the_results": {"notes": ["The gap with spin–orbit coupling is HSE06's, less the 0.01 eV that the coupling takes from the gap in r²SCAN on this structure.", "In hindsight, the test on AgO probably shows no error of HSE06's."]}, "run_times": {"this_property": ["HSE06 single point with band energies (12 atoms, 64 k-points, bands at 3 k-points): 36 s on 16 vCPUs (Intel Xeon).", "r²SCAN single point, 2 runs (12 atoms): 6 s (36 k-points) and 12 s (150 k-points) on 4 vCPUs (Intel Xeon).", "r²SCAN single point with band energies, 2 runs (12 atoms, 90 k-points): 10 s (bands at 50 k-points) and 17 s (bands at 163 k-points) on 16 vCPUs (Intel Xeon).", "r²SCAN single point with band energies (12 atoms, 90 k-points, bands at 25 k-points): 13 s on 4 vCPUs (Intel Xeon).", "r²SCAN+SOC single point with band energies (12 atoms, 60 k-points, with a search for the band edges over many further k-points): 13 s on 16 vCPUs (Intel Xeon).", "Together these used 22 vCPU-minutes.", "Of these, the runs added for a study of the band edges with spin–orbit coupling (methods run: r²SCAN, r²SCAN+SOC) used 13 vCPU-minutes.", "A calculation may also rest on runs that weren't added for it."]}}